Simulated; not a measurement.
{"formula": "LiCaYBr6", "space_group": "P-31c", "property": "point defect", "of": {"defect": "Cr on Li's site"}, "method": {"name": "HSE06 supercell at one k-point, with the atoms held where r²SCAN+rVV10 left them after a search in PBEsol, and corrected for its size", "program": "VASP 6.6.1, with our DFT code for the band gap and the permittivities, and pydefect 0.10.1 for the correction", "known_error": "Twelve levels of V to Ni in five semiconductors, none an oxide or halide, lay 0.2 eV too near the valence band on average and up to 0.75."}, "notes": ["Charges from +3 to −1 were calculated, in a supercell of 54 atoms whose images lie 12.0 Å apart. There, at one mean-value k-point, away from Γ, VASP relaxed 30 defect structures with PBEsol, and then, with r²SCAN+rVV10, the best at each charge that the defect held. A relaxation stops, often at its first step in the second functional, once it is predicted to gain under 4 meV more in the first or 8 meV in the second, and that gain is counted. One that runs out of steps may have up to 50 meV left. The size correction (after Kumagai and Oba) uses a static permittivity of 8.3 to 8.7 by axis.", "VASP then ran HSE06 on four of the defect's structures and on the perfect cell, with the atoms held. Those are the states that were stable in r²SCAN or might become so, with any other spin that lay lowest in PBEsol but that neither of the two could hold, and the hybrid hasn't tested any other charge. The valence-band top is the perfect cell's highest level, moved by r²SCAN's step from its k-point to the true top, and the gap of 5.2 eV is HSE06's by our DFT code.", "Only the nearest neighbours are listed, so longer bonds may be left out.", "The remaining notes are on the crystal's structure and ground state.", "The gap of a halide in r²SCAN+rVV10 is typically 25 to 35% too narrow, by our tests."], "caution": "Some of these results are doubtful; see the notes after them.", "structure": {"cell": {"a": 6.932, "c": 12.756}, "sites": [["Li", "2c", "1/3", "2/3", 0.25], ["Ca", "2b", 0, 0, 0], ["Y", "2d", "2/3", "1/3", 0.25], ["Br", "12i", 0.0074, 0.3499, 0.127]], "relaxed_in": "r²SCAN+rVV10", "starting_structure": "a calculated one from the Alexandria database"}, "values": {"host_band_gap_eV": 5.22, "stable_charges": [2, 1, 0], "transition_levels": [{"charges": "+2/+1", "above_valence_band_eV": 1.15, "below_conduction_band_eV": 4.07}, {"charges": "+1/0", "above_valence_band_eV": 3.28, "below_conduction_band_eV": 1.93}]}, "ground_state": {"method": "r²SCAN+rVV10", "program": "our DFT code", "energy_above_hull_meV_per_atom": 9, "magnetic_order": "none"}, "notes_on_the_results": {"notes": ["As the Fermi level rises through the gap, the defect's charge goes from +2 to +1, then 0. (+2/+1) lies 1.15 eV above the valence-band top and 4.07 eV below the conduction-band bottom. (+1/0) lies 3.28 eV above the valence-band top and 1.93 eV below the conduction-band bottom. No negative state was found to be stable in the gap (though the crossing (0/−1) lies only 0.17 eV inside the conduction band).", "Counting from the valence-band top, the study from r²SCAN+rVV10's energies, in the same gap, has (+2/+1) at 1.45 eV; (+1/0) at 3.16 eV.", "At a charge of +2, with three unpaired electrons and 93% of the atoms' spin on one Cr, it has 6 Br at 2.54 Å, where Li had 6 Br at 2.73 Å. At a charge of +1, with four unpaired electrons and 97% of the atoms' spin on one Cr, it has 6 Br at 2.59 to 2.87 Å, where Li had 6 Br at 2.73 Å. At a charge of 0, with five unpaired electrons and 98% of the atoms' spin on one Cr, it has 6 Br at 2.73 to 2.86 Å, where Li had 6 Br at 2.73 Å.", "At a charge of +1 at least one starting structure didn't settle, or rearranged the whole cell, and is left out. Where Cr has a partly filled d or f shell, its levels are less sure, since its structures and spins come from semilocal functionals, and a hybrid too can misplace such a shell.", "HSE06 often makes so wide a gap too narrow, by a few tenths of an eV or, in the widest, by over 2 eV, so levels may lie further from one edge or both than is given, and one just inside the true gap may be missed."]}, "run_times": {"this_property": ["Our DFT code, r²SCAN single point, 2 runs (18 atoms): 13 s (32 k-points) and 17 s (75 k-points) on 4 vCPUs (Intel Xeon).", "Our DFT code, r²SCAN single point with band energies (18 atoms, 32 k-points, bands at 25 k-points): 7 s on 16 vCPUs (Intel Xeon).", "Our DFT code, r²SCAN single point with band energies, 2 runs (18 atoms): 18 s (48 k-points, bands at 4 k-points) and 19 s (32 k-points, bands at 9 k-points) on 4 vCPUs (Intel Xeon).", "Our DFT code, HSE06 single point (18 atoms, 12 k-points): 29 s on 16 vCPUs (Intel Xeon).", "Our DFT code, r²SCAN DFPT Γ-point phonons, permittivity and Born charges with their ground state (18 atoms, 32 k-points, further k-points of its own for the field's response): 39 s on 16 vCPUs (Intel Xeon).", "pydefect, finite-size charge corrections, 29 runs: 2 to 4 s each on 4 vCPUs, summing to 64 s.", "Its runs, timed or not, include those on the perfect crystal, and the semilocal search for the defect's structures."]}}